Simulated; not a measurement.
{"formula": "Rb3MnF5", "space_group": "I4/mcm", "property": "magnetic ground state among collinear orders", "method": {"name": "r²SCAN+U (U = 1.7 eV on Mn)", "program": "dft", "known_error": "On oxides and halides with a U in our tests, it told rightly whether a magnet has a net moment or is an antiferromagnet in 158 of 184, missed measured ordered moments by 0.3 μB on average, and gave an order to 10 of 11 that really have none. Its competing phases and elements may have used any of our builds. Put on one zero, their energies agreed within 0.13 meV per atom in nine of ten, but about one magnetic run in fifty ended in another state."}, "notes": ["The moments are spins alone, and a site's is that within a sphere whose radius is about 0.4 of its atom's shortest bond.", "A label such as F2 counts that element's sites, in the structure's order.", "In our tests on five chlorides and bromides, the gap in r²SCAN with a U was up to 1.5 eV too narrow. We have tested no fluoride, whose gap may be several eV too narrow."], "caution": "Some of these results are doubtful; see the notes after them.", "structure": {"cell": {"a": 7.451, "c": 12.648}, "sites": [["Rb", "4a", 0, 0, 0.25], ["Rb", "8h", 0.1715, 0.6715, 0], ["Mn", "4b", 0, 0.5, 0.25], ["F", "4c", 0, 0, 0], ["F", "16l", 0.1462, 0.6462, 0.3473]], "relaxed_in": "r²SCAN+U (U = 1.7 eV on Mn)", "starting_structure": "a calculated one from the Open Quantum Materials Database"}, "values": {"magnetic_order": "antiferromagnetic", "kind_of_order_is_decided_in_this_method": true, "net_moment_μB_per_formula_unit": 0.0, "site_moments_μB": {"Mn": [4.01, -4.01], "F2": [0.05, -0.05]}, "list_of_orders": [{"order": "the ground state's order (spins opposed in all of the Mn–Mn pairs at 5.27 Å and all at 6.32 Å)", "energy_meV_per_magnetic_atom": -0.6}, {"order": "spins opposed in all of the Mn–Mn pairs at 5.27 Å and none at 6.32 Å", "energy_meV_per_magnetic_atom": -0.6}, {"order": "spins opposed in half of the Mn–Mn pairs at 5.27 Å and all at 6.32 Å", "energy_meV_per_magnetic_atom": -0.3}, {"order": "spins opposed in half of the Mn–Mn pairs at 5.27 Å and half at 6.32 Å", "energy_meV_per_magnetic_atom": -0.3}, {"order": "parallel spins", "energy_meV_per_magnetic_atom": 0}]}, "ground_state": {"method": "r²SCAN+U", "program": "dft", "energy_above_hull_meV_per_atom": 84}, "notes_on_the_results": {"notes": ["By their coarse meshes of k-points, the list's energies can be several meV off.", "The lowest orders that were compared lie within 1 meV per magnetic atom of each other, so in this method the crystal would order only below about 10 K, if at all, unless other pairs of spins couple more strongly.", "Spins are opposed in all of the Mn–Mn pairs at 5.27 Å and in all at 6.32 Å. The spins form alternating (101) layers, 3.2 Å apart.", "This is the lowest state found from seven collinear starts. The list's distances and energies, per Mn, are from rougher runs with fewer k-points, on the structure relaxed from parallel spins. With the full k-points, and relaxed only where that promised a gain, this state lies 0.6 meV per Mn below parallel spins. Relaxing this order promised next to no gain, so its structure is the one to which the parallel start relaxed. The list leaves out further states, from −0.3 up."]}}